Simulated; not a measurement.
{"formula": "AgBiW2O8", "space_group": "C2/m", "property": "infrared spectrum", "method": {"name": "r²SCAN, from the harmonic vibrations at Γ and the Born charges", "program": "dft", "known_error": "In our tests of r²SCAN on 200 measured infrared and Raman lines of 41 crystals, half of the frequencies were within 1.6% and nine in ten within 7%, soft ones worst, but no intensity was compared with a measurement."}, "notes": ["By symmetry, the optical modes are 19Ag + 17Bg, seen in Raman spectra alone; and 14Au + 19Bu, seen in infrared spectra alone.", "Only a few kinds of bond are examined in naming a mode's motion, so it may also stretch others.", "The lines are at their harmonic, transverse frequencies, and a negative one is imaginary. Stability away from Γ wasn't calculated. Intensities are areas, averaged over directions and for a mole of the formula as it's written. A relative one has the largest as 100, and is null where symmetry forbids the line. Brackets give the direction of the field that is absorbed. Only the main shares of the kinetic energy are given.", "The values leave out spin–orbit coupling.", "The remaining notes are on the crystal's structure and ground state.", "r²SCAN puts Cu's and Ag's filled d levels too high, so such a compound's gap is typically 0.8 to 1.5 eV too narrow, and can close.", "With spin–orbit coupling a gap in r²SCAN is usually too narrow, so it needn't be nearer the real one than the gap without."], "caution": "Some of these results are doubtful; see the notes after them.", "values": {"infrared_active_lines": 33, "strongest_line_cm-1": 763, "its_intensity_km_per_mol": 2885, "total_intensity_km_per_mol": 13980, "highest_polar_longitudinal_frequency_cm-1": 936, "lines": [{"frequency_cm-1": -4, "symmetry": "Bg", "relative_intensity": null, "raman_active": true, "kinetic_energy": "Ag 92%"}, {"frequency_cm-1": 20, "symmetry": "Au (∥ b)", "relative_intensity": 2, "raman_active": false, "kinetic_energy": "Ag 85%"}, {"frequency_cm-1": 35, "symmetry": "Bg", "relative_intensity": null, "raman_active": true, "kinetic_energy": "Bi 64%, W 29%"}, {"frequency_cm-1": 57, "symmetry": "Ag", "relative_intensity": null, "raman_active": true, "kinetic_energy": "Bi 66%, W 27%"}, {"frequency_cm-1": 57, "symmetry": "Bg", "relative_intensity": null, "raman_active": true, "kinetic_energy": "Bi 66%, O 18%"}, {"frequency_cm-1": 63, "symmetry": "Ag", "relative_intensity": null, "raman_active": true, "kinetic_energy": "Ag 94%"}, {"frequency_cm-1": 67, "symmetry": "Bu (⊥ b)", "relative_intensity": 2, "raman_active": false, "kinetic_energy": "Ag 66%, Bi 19%"}, {"frequency_cm-1": 77, "symmetry": "Au (∥ b)", "relative_intensity": 12, "raman_active": false, "kinetic_energy": "Bi 60%, W 25%"}, {"frequency_cm-1": 78, "symmetry": "Bg", "relative_intensity": null, "raman_active": true, "kinetic_energy": "O 46%, W 30%, Bi 23%"}, {"frequency_cm-1": 85, "symmetry": "Bu (⊥ b)", "relative_intensity": 4, "raman_active": false, "kinetic_energy": "Bi 60%, Ag 21%, W 16%"}, {"frequency_cm-1": 92, "symmetry": "Ag", "relative_intensity": null, "raman_active": true, "kinetic_energy": "Ag 57%, Bi 20%, W 17%"}, {"frequency_cm-1": 98, "symmetry": "Bg", "relative_intensity": null, "raman_active": true, "kinetic_energy": "W 76%, O 18%"}, {"frequency_cm-1": 98, "symmetry": "Bu (⊥ b)", "relative_intensity": 18, "raman_active": false, "kinetic_energy": "Bi 55%, W 20%, O 17%"}, {"frequency_cm-1": 105, "symmetry": "Bu (⊥ b)", "relative_intensity": 1, "raman_active": false, "kinetic_energy": "W 77%"}, {"frequency_cm-1": 113, "symmetry": "Ag", "relative_intensity": null, "raman_active": true, "kinetic_energy": "W 58%, O 36%"}, {"frequency_cm-1": 119, "symmetry": "Bu (⊥ b)", "relative_intensity": 8, "raman_active": false, "kinetic_energy": "Ag 58%, O 29%"}, {"frequency_cm-1": 124, "symmetry": "Bg", "relative_intensity": null, "raman_active": true, "kinetic_energy": "O 43%, W 33%, Bi 23%"}, {"frequency_cm-1": 130, "symmetry": "Ag", "relative_intensity": null, "raman_active": true, "kinetic_energy": "W 49%, Ag 31%"}, {"frequency_cm-1": 144, "symmetry": "Au (∥ b)", "relative_intensity": 5, "raman_active": false, "kinetic_energy": "W 72%, O 18%"}, {"frequency_cm-1": 154, "symmetry": "Bu (⊥ b)", "relative_intensity": 0, "raman_active": false, "kinetic_energy": "O 73%"}, {"frequency_cm-1": 156, "symmetry": "Bg", "relative_intensity": null, "raman_active": true, "kinetic_energy": "O 92%"}, {"frequency_cm-1": 174, "symmetry": "Bg", "relative_intensity": null, "raman_active": true, "kinetic_energy": "O 75%, W 24%"}, {"frequency_cm-1": 174, "symmetry": "Au (∥ b)", "relative_intensity": 4, "raman_active": false, "kinetic_energy": "O 96%"}, {"frequency_cm-1": 178, "symmetry": "Ag", "relative_intensity": null, "raman_active": true, "kinetic_energy": "W 66%, O 32%"}, {"frequency_cm-1": 187, "symmetry": "Bu (⊥ b)", "relative_intensity": 5, "raman_active": false, "kinetic_energy": "O 59%, W 38%"}, {"frequency_cm-1": 191, "symmetry": "Bg", "relative_intensity": null, "raman_active": true, "kinetic_energy": "O 71%, W 23%"}, {"frequency_cm-1": 205, "symmetry": "Au (∥ b)", "relative_intensity": 1, "raman_active": false, "kinetic_energy": "O 98%"}, {"frequency_cm-1": 236, "symmetry": "Ag", "relative_intensity": null, "raman_active": true, "kinetic_energy": "O 76%, W 17%"}, {"frequency_cm-1": 236, "symmetry": "Bg", "relative_intensity": null, "raman_active": true, "kinetic_energy": "O 72%, W 26%"}, {"frequency_cm-1": 240, "symmetry": "Bu (⊥ b)", "relative_intensity": 0, "raman_active": false, "kinetic_energy": "O 70%, W 25%"}, {"frequency_cm-1": 242, "symmetry": "Au (∥ b)", "relative_intensity": 4, "raman_active": false, "kinetic_energy": "O 98%"}, {"frequency_cm-1": 252, "symmetry": "Bu (⊥ b)", "relative_intensity": 10, "raman_active": false, "kinetic_energy": "O 74%, W 26%"}, {"frequency_cm-1": 268, "symmetry": "Ag", "relative_intensity": null, "raman_active": true, "kinetic_energy": "O 87%"}, {"frequency_cm-1": 291, "symmetry": "Bu (⊥ b)", "relative_intensity": 9, "raman_active": false, "kinetic_energy": "O 96%"}, {"frequency_cm-1": 303, "symmetry": "Bg", "relative_intensity": null, "raman_active": true, "kinetic_energy": "O 98%"}, {"frequency_cm-1": 307, "symmetry": "Ag", "relative_intensity": null, "raman_active": true, "kinetic_energy": "O 96%"}, {"frequency_cm-1": 315, "symmetry": "Au (∥ b)", "relative_intensity": 15, "raman_active": false, "kinetic_energy": "O 89%"}, {"frequency_cm-1": 332, "symmetry": "Bg", "relative_intensity": null, "raman_active": true, "kinetic_energy": "O 95%"}, {"frequency_cm-1": 334, "symmetry": "Ag", "relative_intensity": null, "raman_active": true, "kinetic_energy": "O 90%"}, {"frequency_cm-1": 336, "symmetry": "Bu (⊥ b)", "relative_intensity": 33, "raman_active": false, "kinetic_energy": "O 81%, W 19%"}, {"frequency_cm-1": 350, "symmetry": "Bu (⊥ b)", "relative_intensity": 3, "raman_active": false, "kinetic_energy": "O 94%"}, {"frequency_cm-1": 350, "symmetry": "Au (∥ b)", "relative_intensity": 2, "raman_active": false, "kinetic_energy": "O 91%"}, {"frequency_cm-1": 352, "symmetry": "Au (∥ b)", "relative_intensity": 0, "raman_active": false, "kinetic_energy": "O 94%"}, {"frequency_cm-1": 374, "symmetry": "Ag", "relative_intensity": null, "raman_active": true, "kinetic_energy": "O 91%"}, {"frequency_cm-1": 390, "symmetry": "Ag", "relative_intensity": null, "raman_active": true, "kinetic_energy": "O 97%"}, {"frequency_cm-1": 392, "symmetry": "Bg", "relative_intensity": null, "raman_active": true, "kinetic_energy": "O 90%"}, {"frequency_cm-1": 393, "symmetry": "Bu (⊥ b)", "relative_intensity": 10, "raman_active": false, "kinetic_energy": "O 97%"}, {"frequency_cm-1": 398, "symmetry": "Au (∥ b)", "relative_intensity": 28, "raman_active": false, "kinetic_energy": "O 94%"}, {"frequency_cm-1": 428, "symmetry": "Ag", "relative_intensity": null, "raman_active": true, "kinetic_energy": "O 94%"}, {"frequency_cm-1": 433, "symmetry": "Bu (⊥ b)", "relative_intensity": 29, "raman_active": false, "kinetic_energy": "O 87%", "motion": "stretches W–O"}, {"frequency_cm-1": 501, "symmetry": "Bg", "relative_intensity": null, "raman_active": true, "kinetic_energy": "O 100%", "motion": "stretches W–O"}, {"frequency_cm-1": 503, "symmetry": "Au (∥ b)", "relative_intensity": 4, "raman_active": false, "kinetic_energy": "O 100%", "motion": "stretches W–O"}, {"frequency_cm-1": 514, "symmetry": "Ag", "relative_intensity": null, "raman_active": true, "kinetic_energy": "O 99%"}, {"frequency_cm-1": 570, "symmetry": "Ag", "relative_intensity": null, "raman_active": true, "kinetic_energy": "O 97%", "motion": "stretches W–O"}, {"frequency_cm-1": 574, "symmetry": "Bu (⊥ b)", "relative_intensity": 37, "raman_active": false, "kinetic_energy": "O 96%", "motion": "stretches W–O"}, {"frequency_cm-1": 578, "symmetry": "Bg", "relative_intensity": null, "raman_active": true, "kinetic_energy": "O 94%", "motion": "stretches W–O"}, {"frequency_cm-1": 621, "symmetry": "Bu (⊥ b)", "relative_intensity": 35, "raman_active": false, "kinetic_energy": "O 96%", "motion": "stretches W–O"}, {"frequency_cm-1": 699, "symmetry": "Ag", "relative_intensity": null, "raman_active": true, "kinetic_energy": "O 96%", "motion": "stretches W–O"}, {"frequency_cm-1": 705, "symmetry": "Au (∥ b)", "relative_intensity": 0, "raman_active": false, "kinetic_energy": "O 95%", "motion": "stretches W–O"}, {"frequency_cm-1": 724, "symmetry": "Bg", "relative_intensity": null, "raman_active": true, "kinetic_energy": "O 91%", "motion": "stretches W–O"}, {"frequency_cm-1": 740, "symmetry": "Bu (⊥ b)", "relative_intensity": 32, "raman_active": false, "kinetic_energy": "O 90%", "motion": "stretches W–O"}, {"frequency_cm-1": 762, "symmetry": "Bg", "relative_intensity": null, "raman_active": true, "kinetic_energy": "O 89%", "motion": "stretches W–O"}, {"frequency_cm-1": 762, "symmetry": "Ag", "relative_intensity": null, "raman_active": true, "kinetic_energy": "O 92%", "motion": "stretches W–O"}, {"frequency_cm-1": 763, "symmetry": "Bu (⊥ b)", "relative_intensity": 100, "raman_active": false, "kinetic_energy": "O 90%", "motion": "stretches W–O"}, {"frequency_cm-1": 774, "symmetry": "Au (∥ b)", "relative_intensity": 51, "raman_active": false, "kinetic_energy": "O 95%", "motion": "stretches W–O"}, {"frequency_cm-1": 872, "symmetry": "Ag", "relative_intensity": null, "raman_active": true, "kinetic_energy": "O 99%", "motion": "stretches W–O"}, {"frequency_cm-1": 873, "symmetry": "Bu (⊥ b)", "relative_intensity": 3, "raman_active": false, "kinetic_energy": "O 98%", "motion": "stretches W–O"}, {"frequency_cm-1": 900, "symmetry": "Au (∥ b)", "relative_intensity": 17, "raman_active": false, "kinetic_energy": "O 98%", "motion": "stretches W–O"}, {"frequency_cm-1": 914, "symmetry": "Ag", "relative_intensity": null, "raman_active": true, "kinetic_energy": "O 97%", "motion": "stretches W–O"}]}, "structure": {"cell": {"a": 10.181, "b": 11.058, "c": 7.271, "beta": 128.21}, "sites": [["Ag", "4i", 0.1973, 0, 0.5128], ["Bi", "4g", 0, 0.2147, 0], ["W", "4h", 0, 0.3412, 0.5], ["W", "4i", 0.2838, 0, 0.0199], ["O", "4i", 0.0596, 0, 0.8402], ["O", "4i", 0.4798, 0, 0.66], ["O", "8j", 0.0547, 0.2437, 0.3631], ["O", "8j", 0.1732, 0.3752, 0.0956], ["O", "8j", 0.2231, 0.3789, 0.7644]], "relaxed_in": "r²SCAN", "starting_structure": "a calculated one from the Materials Project"}, "ground_state": {"method": "r²SCAN", "program": "dft", "energy_above_hull_meV_per_atom": 0, "magnetic_order": "none"}, "notes_on_the_results": {"notes": ["The Born charges, as means over directions and each element's atoms, are 1.43 for Ag, 5.87 for Bi, 6.08 for W and −2.43 for O. A line's dipole needn't follow from the mean Born charges, since their principal values run from 1.16 to 1.72 for Ag, from 5.10 to 7.51 for W and from −5.01 to −0.67 for O.", "The lowest vibration at Γ, at 4i cm⁻¹, is too near zero to tell whether the crystal would distort."]}, "run_times": {"this_property": ["r²SCAN DFPT Γ-point phonons, permittivity and Born charges with their ground state (24 atoms, 48 k-points, further k-points of its own for the field's response): 85 s on 16 vCPUs (Intel Xeon).", "r²SCAN DFPT Γ-point phonons with their ground state (24 atoms, 192 k-points): 3.7 min on 16 vCPUs (AMD EPYC).", "Together these used 82 vCPU-minutes."]}}